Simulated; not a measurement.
{"formula": "CaTiF6", "space_group": "Fm-3m", "property": "dielectric response", "method": {"name": "r²SCAN perturbation theory, at 0 K", "program": "dft", "known_error": "In our tests against measurements, in r²SCAN, electronic permittivities under 5, in transition metals' compounds, were typically 10% off (4 crystals), and static ones under 20 were 4% off (85, mostly measured at room temperature)."}, "notes": ["The indices and the reflectance, at normal incidence, hold well below the gap and above the vibrations, and the polarisability is by Clausius and Mossotti's relation.", "Tensors have x along a and y in the plane of a and b, and a Born tensor is that of the atom at its site's listed position, with a row for each direction of the field.", "The listed frequencies are harmonic, at Γ and transverse, with each degenerate set given once, and a negative one is imaginary. Stability away from Γ wasn't calculated.", "The remaining notes are on the crystal's structure and ground state.", "A measured crystal that otherwise matches it is reported with a distortion to a lower symmetry, which the calculated one lacks.", "The gap of a halide in r²SCAN is typically 25 to 35% too narrow, by our tests."], "caution": "Some of these results are doubtful; see the notes after them.", "values": {"static_permittivity": 5.89, "electronic_permittivity": 2.05, "ionic_permittivity": 3.84, "refractive_index": 1.43, "principal_refractive_indices": [1.432, 1.432, 1.432], "birefringence": 0.0, "reflectance_below_the_gap": 0.032, "electronic_polarisability_Å3_per_formula_unit": 8.66, "static_permittivity_tensor": [[5.89, 0, 0], [0, 5.89, 0], [0, 0, 5.89]], "electronic_permittivity_tensor": [[2.05, 0, 0], [0, 2.05, 0], [0, 0, 2.05]], "born_charges_e": [{"site": "Ca", "mean": 2.74}, {"site": "Ti", "mean": 4.47}, {"site": "F", "mean": -1.2, "tensor": [[-2.42, 0, 0], [0, -0.59, 0], [0, 0, -0.59]]}], "infrared_active_frequencies_cm-1": [199, 333, 552], "permittivity_that_each_adds": [2.64, 0.08, 1.12], "other_optical_frequencies_cm-1": [-16, 140, 267, 490, 654], "highest_polar_longitudinal_frequency_cm-1": 703}, "structure": {"cell": {"a": 8.241}, "sites": [["Ca", "4a", 0, 0, 0], ["Ti", "4b", 0.5, 0.5, 0.5], ["F", "24e", 0.2731, 0, 0]], "relaxed_in": "r²SCAN", "starting_structure": "a measured one from the Crystallography Open Database"}, "ground_state": {"method": "r²SCAN", "program": "dft", "energy_above_hull_meV_per_atom": 0, "magnetic_order": "none"}, "notes_on_the_results": {"notes": ["Of the 3.84 that the ions add to the mean permittivity, 2.64 comes from the vibration at 199 cm⁻¹ (kinetic energy 49% F and 48% Ca) and 1.12 from that at 552 cm⁻¹ (58% F and 42% Ti).", "The lowest optical vibration's kinetic energy is 100% F, and the highest one's 100% F.", "The lowest frequency is too near zero to tell whether the crystal would distort, since for such a vibration a real one under 29 cm⁻¹ can't be told from an imaginary one.", "The structure's symmetry forbids piezoelectricity.", "The remaining notes are on the crystal's structure and ground state.", "The crystal's relaxation began in space group R-3m with 8 atoms in the primitive cell, and ended within 0.03 Å of the higher symmetry of space group Fm-3m."]}, "run_times": {"this_property": ["r²SCAN DFPT Γ-point phonons, permittivity and Born charges with their ground state (8 atoms, 4×4×4 k-mesh): 1.8 min on 4 vCPUs (AMD EPYC)."]}}